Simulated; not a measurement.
{"formula": "AgAsF6", "space_group": "Fm-3m", "property": "refractive index and optical absorption", "method": {"name": "r²SCAN by independent particles, moved to HSE06's gap, without excitons, local fields, phonons or spin–orbit coupling", "program": "dft", "known_error": "In our tests on 54 crystals with direct gaps over 1.2 eV, it missed the refractive index measured below the gap by 3% on average, while Abbe numbers were about a quarter too high, and absorption near the edge was often only half the measured."}, "notes": ["The onsets rest on HSE06's gap, which is too narrow in such halides, and leave out excitons, which lower a real edge and so take back part of that error. In our tests on five, that gap lay from 1.5 eV under the measured edge of absorption to 0.3 above it.", "The remaining notes are on the crystal's structure and ground state.", "r²SCAN puts Cu's and Ag's filled d levels too high, so such a compound's gap is typically 1 to 2 eV too narrow, and can close."], "caution": "Some of these results are doubtful; see the notes after them.", "structure": {"cell": {"a": 8.34}, "sites": [["Ag", "4a", 0, 0, 0], ["As", "4b", 0.5, 0.5, 0.5], ["F", "24e", 0.291, 0, 0]], "relaxed_in": "r²SCAN", "starting_structure": "a calculated one from the Materials Project"}, "values": {"refractive_index_at_long_wavelengths": 1.41, "electronic_permittivity": 1.99, "refractive_index_at_589_nm": 1.43, "abbe_number": 43, "onset_of_direct_absorption_at_1_per_μm_eV": 4.42, "onset_above_band_gap_eV": 0.35, "onset_of_direct_absorption_at_10_per_μm_eV": 5.73, "direct_absorption_at_589_nm_per_μm": 0, "efficiency_of_an_ideal_solar_cell_0.5_μm_thick_by_direct_absorption_percent": 0.0}, "ground_state": {"method": "r²SCAN", "program": "dft", "energy_above_hull_meV_per_atom": 25, "magnetic_order": "none"}, "notes_on_the_results": {"notes": ["Every transition is moved up by 1.47 eV, which makes the least direct gap 4.07 eV, as in HSE06. That is also its band gap.", "The transition across r²SCAN's least direct gap, at Γ, is forbidden or nearly so: its Kane energy 2|p|²/m is under 0.01 eV. No transition at that point up to 3.0 eV higher has a mean Kane energy of 1 eV.", "Direct absorption that is under 1 per μm, but can still matter in a thick piece, begins at the least direct gap of 4.07 eV.", "Up to 11 eV, the mean ε₂, smoothed by 0.1 eV, has peaks of 1.1 at 6.2 eV, 0.53 at 7.9 eV and 0.73 at 10.0 eV.", "Spin–orbit coupling, which is left out, narrows the band gap by 0.09 eV, and may move the onsets by as much.", "The remaining notes are on the crystal's structure and ground state.", "The crystal lies 25 meV per atom above another structure of this formula, one from Alexandria in space group R-3."]}, "run_times": {"this_property": ["HSE06 single point (8 atoms, 4×4×4 k-mesh): 8 s on 16 vCPUs (AMD EPYC).", "r²SCAN single point with independent-particle optics (8 atoms, 5×5×5 k-mesh, 68 bands, k·p interpolation between the k-points): 16 s on 4 vCPUs (AMD EPYC).", "r²SCAN single point with independent-particle optics (8 atoms, 5×5×5 k-mesh, 1 k-point for the optics, 15 empty bands): 6 s on 4 vCPUs (AMD EPYC).", "Together these used 3.6 vCPU-minutes."]}}